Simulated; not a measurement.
{"formula": "Ca2Al7", "space_group": "R-3m", "property": "electric field gradients and quadrupole couplings", "method": {"name": "r²SCAN", "program": "dft", "known_error": "In our tests on 74 crystals, 83 quadrupole couplings of various elements lay typically 10% from the measured ones, and within 25% four times in five, though small ones can be far off."}, "notes": ["The gradients are for atoms at rest. Vzz is the tensor's principal value of largest size. A coupling is the size of eQVzz/h, for the isotope's tabulated quadrupole moment Q (Stone, IAEA, INDC(NDS)-0833, 2021). A site's number counts its element's sites in the structure's order."], "caution": "Some of these results are doubtful; see the notes after them.", "values": {"sites": {"Ca1": {"Vzz_1e21_V_per_m2": 0.31, "asymmetry": 0.0, "isotope": "43Ca", "quadrupole_coupling_size_MHz": 0.301, "highest_NQR_line_MHz": 0.065}, "Ca2": {"Vzz_1e21_V_per_m2": 1.07, "asymmetry": 0.0, "isotope": "43Ca", "quadrupole_coupling_size_MHz": 1.06, "highest_NQR_line_MHz": 0.227}, "Al1": {"Vzz_1e21_V_per_m2": 0.8, "asymmetry": 0.0, "Vzz_axis": "along c", "isotope": "27Al", "quadrupole_coupling_size_MHz": 2.83, "highest_NQR_line_MHz": 0.848}, "Al2": {"Vzz_1e21_V_per_m2": -1.29, "asymmetry": 0.0, "Vzz_axis": "along c", "isotope": "27Al", "quadrupole_coupling_size_MHz": 4.57, "highest_NQR_line_MHz": 1.37}, "Al3": {"Vzz_1e21_V_per_m2": -1.28, "asymmetry": 0.0, "Vzz_axis": "along c", "isotope": "27Al", "quadrupole_coupling_size_MHz": 4.54, "highest_NQR_line_MHz": 1.36}, "Al4": {"Vzz_1e21_V_per_m2": -0.34, "asymmetry": 0.88, "Vzz_axis": "at 28° to its shortest bond (to Al)", "isotope": "27Al", "quadrupole_coupling_size_MHz": 1.21, "highest_NQR_line_MHz": 0.326}, "Al5": {"Vzz_1e21_V_per_m2": 0.36, "asymmetry": 0.0, "Vzz_axis": "at 61° to its shortest bond (to Al)", "isotope": "27Al", "quadrupole_coupling_size_MHz": 1.29, "highest_NQR_line_MHz": 0.388}}}, "structure": {"cell": {"a": 5.634, "c": 39.586}, "sites": [["Ca", "6c", 0, 0, 0.3496], ["Ca", "6c", 0, 0, 0.4473], ["Al", "3a", 0, 0, 0], ["Al", "6c", 0, 0, 0.1109], ["Al", "6c", 0, 0, 0.221], ["Al", "9d", 0.5, 0, 0.5], ["Al", "18h", 0.1641, 0.8359, 0.7234]], "relaxed_in": "r²SCAN", "starting_structure": "a calculated one from the Alexandria database"}, "ground_state": {"method": "r²SCAN", "program": "dft", "energy_above_hull_meV_per_atom": 23, "magnetic_order": "none"}, "notes_on_the_results": {"notes": ["By Löwdin's projections, Al1's p orbital along the axis of Vzz holds 0.67 electrons, and the two across it 0.84 each on average; Al2's p orbital along the axis of Vzz holds 0.72 electrons, and the two across it 0.72 each on average; Al3's p orbital along the axis of Vzz holds 0.71 electrons, and the two across it 0.72 each on average. These counts move charge from anions to cations, so they compare only between sites with like neighbours, and to about 0.03 electron. In our tests an imbalance of under 0.2 electron followed the gradient poorly.", "At Ca1 and Ca2, a coarser mesh of k-points may change the gradient by up to a quarter, or by 0.04 × 10²¹ V/m² where it is small.", "Where the asymmetry is near 1, Vzz's sign and axis say little."]}, "run_times": {"this_property": ["r²SCAN single point with electric field gradients, 2 runs (18 atoms): 7 s (338 k-points) and 9 s (675 k-points) on 16 vCPUs (AMD EPYC).", "r²SCAN single point (18 atoms, 338 k-points): 9 s on 16 vCPUs (AMD EPYC).", "Together these used 6.7 vCPU-minutes."]}}